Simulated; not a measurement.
{"formula": "Ca4NiO6", "space_group": "R-3c", "property": "point defect", "of": {"defect": "Y on Ca's site", "site": ["Ca", "18e", 0.3714, 0, 0.25]}, "method": {"name": "HSE06 supercell at one k-point, with the atoms held where r²SCAN left them after a search in PBEsol, and corrected for its size", "program": "VASP 6.6.1, with our DFT code for the band gap and the permittivities, and pydefect 0.10.1 for the correction"}, "notes": ["Charges from +1 to −1 were calculated, in a supercell of 88 atoms whose images lie 11.1 Å apart. There, at one mean-value k-point, away from Γ, VASP relaxed eleven defect structures with PBEsol, and then, with r²SCAN, the best at each charge that the defect held. A relaxation stops, often at its first step in the second functional, once it is predicted to gain under 4 meV more in the first or 8 meV in the second, and that gain is counted. One that runs out of steps may have up to 50 meV left. The size correction (after Kumagai and Oba) uses a static permittivity of 15.2 to 16.2 by axis. Of two sites it is on the one that is lowest at a charge of +1, by 0.21 eV in PBEsol. Its other charges were started only there, and on another site its levels may differ.", "Only the nearest neighbours are listed, so longer bonds may be left out. The host's Ni may turn high-spin beside a defect, which wasn't sought, so lower states may have been missed.", "In such a compound of Ni, HSE06's gap may be too wide as well as too narrow, and the levels' depths err with it.", "The remaining notes are on the crystal's structure and ground state.", "The gap in r²SCAN is typically 20 to 30% too narrow, by our tests."], "caution": "Some of these results are doubtful; see the notes after them.", "values": {"host_band_gap_eV": 3.04, "stable_charges": [1, 0], "further_charges_may_be_stable": true, "transition_levels": [{"charges": "+1/0", "above_valence_band_eV": 1.63, "below_conduction_band_eV": 1.41}]}, "structure": {"cell": {"a": 9.093, "c": 11.075}, "sites": [["Ca", "6a", 0, 0, 0.25], ["Ca", "18e", 0.3714, 0, 0.25], ["Ni", "6b", 0, 0, 0], ["O", "36f", 0.0296, 0.1846, 0.4006]], "relaxed_in": "r²SCAN", "starting_structure": "a guess, made by putting other elements into another crystal's structure, and relaxing or resizing it with learned potentials"}, "ground_state": {"method": "r²SCAN", "program": "our DFT code", "energy_above_hull_meV_per_atom": 0, "magnetic_order": "none"}, "notes_on_the_results": {"notes": ["VASP then ran HSE06 on two of the defect's structures and on the perfect cell, with the atoms held. Those are the states that were stable in r²SCAN or might become so, and the hybrid hasn't tested any other charge. The valence-band top is the perfect cell's highest level, moved by r²SCAN's step from its k-point to the true top, and the gap of 3.0 eV is HSE06's by our DFT code.", "As the Fermi level rises through the gap, the defect's charge goes from +1 to 0. (+1/0) lies 1.63 eV above the valence-band top and 1.41 eV below the conduction-band bottom. No negative state was found to be stable in the gap (but no starting structure put a second electron into the first one's distortion).", "Counting from the valence-band top, the study from r²SCAN's energies, in the same gap, has (+1/0) at 2.12 eV. That study's energy at a charge of 0 isn't plain r²SCAN's, whose self-interaction tends to spread a carrier. The trapped electron's energy is taken from its orbital, as calculated in the same structure without that carrier.", "At a charge of +1, it has 8 O at 2.35 to 2.50 Å, where Ca had 8 O at 2.41 to 2.57 Å. At a charge of 0, with one unpaired electron and 71% of the atoms' spin on one Ni, it has 8 O at 2.29 to 2.53 Å, where Ca had 8 O at 2.41 to 2.57 Å.", "With self-interaction taken out, the study in r²SCAN traps an electron 0.91 eV from the conduction-band bottom, at a charge of 0. Methods can differ by half an eV or more on such a carrier, even on one structure.", "At a charge of −1 the extra electrons spread widely from each of the search's usual starting structures that settled in PBEsol, whose conduction band lies too low. So four distorted starting structures were relaxed again at a k-point where that band lies 0.12 eV higher. None gave a settled structure with those electrons localised in the gap. A DX centre isn't ruled out."], "on_the_method": {"known_error": "Twenty donors' levels were 0.13 eV from measured ones on average, but the eight deeper than 0.1 eV were 0.3 off and the worst 1.2."}}, "run_times": {"this_property": ["Our DFT code, r²SCAN single point (22 atoms, 32 k-points): 10 s on 4 vCPUs (Intel Xeon).", "Our DFT code, HSE06 single point (22 atoms, 32 k-points): 48 s on 16 vCPUs (Intel Xeon).", "Our DFT code, r²SCAN single point with band energies (22 atoms, 108 k-points, bands at 4 k-points): 24 s on 4 vCPUs (Intel Xeon).", "Our DFT code, r²SCAN DFPT Γ-point phonons, permittivity and Born charges with their ground state (22 atoms, 54 k-points, further k-points of its own for the field's response): 97 s on 16 vCPUs (Intel Xeon).", "pydefect, finite-size charge corrections, 15 runs: 2 to 4 s each on 4 vCPUs, summing to 38 s.", "Its runs, timed or not, include those on the perfect crystal, and the semilocal search for the defect's structures."]}}